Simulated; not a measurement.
{"material": "A free film of antipolar orthorhombic (Pbca) HfO2 with (100) faces, 6 layers of cations thick, with its lattice free, bare", "series": ["A free film of antipolar orthorhombic (Pbca) HfO2 with (100) faces, 6 layers of cations thick, bare. What changes is the strain.", "A free film of HfO2 with faces that come from the fluorite cube's {100}, 6 layers of cations thick, with its lattice free, bare. What changes is the phase and its face.", "A free film of a compound in the phase antipolar orthorhombic (Pbca) with (100) faces, 6 layers of cations thick, with its lattice free, bare. What changes is the compound."], "method": "Plane-wave PAW DFT in VASP 6.6.1, with static nuclei and a 600 eV cutoff, on a neutral periodic film of Hf12O24 with 14 Å of vacuum and a dipole correction. It was cut from the crystal's r²SCAN+rVV10 structure (indexed on a cell of 9.976, 5.215 and 5.042 Å at 90.0°, 90.0° and 90.0°), with a face of 5.042 × 5.215 Å at 90.0°. Energies are on a 2×2 k-mesh that is shifted off Γ. Levels are on a 2×2 one with Γ, which can miss a band's edge, and so are HSE06's energies, as differences from r²SCAN+rVV10's. One-shot HSE06 is HSE06's energy and levels on r²SCAN+rVV10's orbitals, without self-consistency. There is no vibrational energy, substrate or electrode. It began as the film that was found at that lattice with the help of the learned potential PET-MAD, whose search is in its own record, and r²SCAN+rVV10 then relaxed its atoms and its face's cell, with steps from PET-MAD. Areas are those before that, and its bonds are compared with the crystal's with that strain undone. Every atom was free, with no symmetry. The other functionals' values are single points on that structure and on its crystal's. By our own marks, a film keeps its phase if at most a twentieth of its middle layers' bonds break, as few are new, and as vectors they lie within 0.35 Å of the crystal's on average. A bond that moves by over 1.2 Å counts as broken.", "known_errors": ["r²SCAN+rVV10's bare surface energies, as means over Wulff shapes, against 17 measured on oxides, nearly all by calorimetry on powders: 28% off on average (our mark is 25%), and 7 are too large in size; the changes between them are 79% off (mark 50%), and 37 of 49 go the right way. This missed our marks. The measurements disagree too: monoclinic ZrO2 has 3.45 J/m² by its heat of solution (Radha et al., 2009), and 1.93 by that of adsorbing water (Drazin and Castro, 2015).", "r²SCAN+rVV10's shifts of the outer atoms, against 18 from diffraction on TiO2, Al2O3, MgO and ZnO: 64% off on average (our mark is 40%), and 12 are too large in size; 16 of 18 have the right sign. This missed our marks.", "The crystals' ionisation energies in HSE06, one-shot or self-consistent, against 9 from photoemission on oxides and GaN: 7% off on average (our mark is 10%), and 3 are too large in size; the changes between them are 71% off (mark 50%), and 24 of 27 go the right way. This missed our marks.", "A search with twice the effort, from another seed, found a lower form, by over 0.02 J/m², in 0 of 40 bare films that keep their phase. The largest gain was 0.00 J/m², or 0% of their mean surface energy.", "The records give the forms so found, but a film with no such start may have missed as much.", "In PBEsol, Quantum ESPRESSO's energies for each area differ from VASP's by 1.1% on average, in 82 of our bare films.", "On average over the 348 of our bare HfO2 films that had both, one-shot HSE06 differs from self-consistent HSE06 by 0.3% in the energy for each area, +0.05 eV (+0.6%) in the ionisation energy and +0.13 eV (+2.5%) in the gap.", "Another code, our DFT code, with its own PAW files, puts the polar, antipolar and tetragonal crystals' r²SCAN+rVV10 energies over the monoclinic's within 2.1 meV per cation of VASP's, and within 3.5%."], "doubts": ["Some of these results are doubtful; see the notes after them."], "thickness_at_the_crystal's_density_nm": 1.5, "r²SCAN+rVV10_phase": "Of the 40 bonds that its middle has as cut, it has broken 0, and it has made 0 new. As vectors they lie 0.03 Å from the crystal's. The coordination there is 6.9. So it keeps its phase.", "energies": {"about": "The film's energy over that of its crystal, for the area of its two faces, so it's their mean.", "surface_energy_J_per_m2": {"r²SCAN+rVV10": 2.356, "r²SCAN": 2.092, "PBEsol": 1.934, "LDA": 2.166, "one-shot HSE06": 1.938, "HSE06": 1.932, "spread_as_percent_of_the_main_value": 18}, "the_compound's_usual_phase": "monoclinic (P2₁/c)", "the_film's_energy_over_that_phase's_crystal_meV_per_cation": {"r²SCAN+rVV10": 668.5, "r²SCAN": 616.3, "PBEsol": 571.2, "LDA": 621.5, "one-shot HSE06": 587.1, "HSE06": 586.2}, "its_own_crystal's_part_of_that_meV_per_cation": {"r²SCAN+rVV10": 24.0, "r²SCAN": 44.1, "PBEsol": 42.3, "LDA": 28.9, "one-shot HSE06": 56.9, "HSE06": 57.8}}, "r²SCAN+rVV10_stress": {"principal_strains_percent": [1.08, -0.51], "energy_gained_by_freeing_the_lattice_meV_per_cation": 4.2}, "levels_eV": {"the_top's_vacuum_over_the_bottom's": {"r²SCAN+rVV10": 0.0, "r²SCAN": 0.0, "PBEsol": 0.0, "LDA": 0.0, "HSE06": 0.0}, "about_the_edges": "Against the vacuum beside each face. The film's own edges are its last filled and first empty levels, wherever in the film they lie. The crystal's edges are those of the bulk, placed by the mean potential at the middle layers' cations, so they leave out surface states and confinement.", "the_film's_own_edges": {"r²SCAN+rVV10": {"top": {"ionisation_energy": 7.49, "electron_affinity": 3.2}, "bottom": {"ionisation_energy": 7.49, "electron_affinity": 3.2}, "gap": 4.29}, "one-shot HSE06": {"top": {"ionisation_energy": 8.24, "electron_affinity": 2.76}, "bottom": {"ionisation_energy": 8.24, "electron_affinity": 2.76}, "gap": 5.47}, "HSE06": {"top": {"ionisation_energy": 8.21, "electron_affinity": 2.85}, "bottom": {"ionisation_energy": 8.21, "electron_affinity": 2.85}, "gap": 5.36}}, "the_crystal's_edges": {"r²SCAN+rVV10": {"top": {"ionisation_energy": 8.07, "electron_affinity": 3.14}, "bottom": {"ionisation_energy": 8.07, "electron_affinity": 3.14}, "gap": 4.92}, "one-shot HSE06": {"top": {"ionisation_energy": 8.83, "electron_affinity": 2.64}, "bottom": {"ionisation_energy": 8.83, "electron_affinity": 2.64}, "gap": 6.18}, "HSE06": {"top": {"ionisation_energy": 8.82, "electron_affinity": 2.74}, "bottom": {"ionisation_energy": 8.82, "electron_affinity": 2.74}, "gap": 6.09}}}, "r²SCAN+rVV10_structure": {"about": "Coordinations are Hoppe's effective ones, with their weighted bond lengths. An anion's charge is Bader's, with its hydrogens'. A face's anions are those down to 1.2 Å under its outer layer of cations.", "space_group_within_0.05_A": "P2_1/c", "its_cut_leaves_two_like_faces": true, "the_crystal": {"coordination": 6.9, "bond_A": 2.132, "bader_charge_e": 2.66, "anions": ["8 O on 3 cations at 2.10 Å, -1.32 e", "8 O on 4 cations at 2.17 Å, -1.34 e"]}, "layers_of_cations_from_the_top": {"coordination": [5.4, 6.8, 6.9, 6.9, 6.8, 5.4], "bond_A": [2.075, 2.13, 2.136, 2.136, 2.13, 2.075], "bader_charge_e": [2.57, 2.65, 2.66, 2.66, 2.65, 2.57]}, "spacings_between_them_A": [2.241, 2.689, 2.29, 2.689, 2.241], "their_changes_from_the_crystal's_percent": [-2.5, 0.0, -0.4, 0.0, -2.5], "each_face's_anions_and_any_foreign_ones_inside": {"top": ["2 O on 2 cations at 1.98 Å, -1.23 e", "2 O on 4 cations at 2.21 Å, -1.37 e"], "bottom": ["2 O on 2 cations at 1.98 Å, -1.23 e", "2 O on 4 cations at 2.21 Å, -1.37 e"]}, "cell_A": [[5.096, 0.0, 0.0], [0.0, 5.189, 0.0], [0.0, 0.0, 28.1]], "fractional_positions": {"O": "0.5898 0.3437 0.7515; 0.0899 0.1556 0.7515; 0.5068 0.7695 0.6876; 0.0067 0.7298 0.6875; 0.4940 0.2461 0.6656; 0.9941 0.2532 0.6656; 0.8765 0.8738 0.6029; 0.3765 0.6255 0.6029; 0.3715 0.1227 0.5740; 0.8714 0.3766 0.5740; 0.0023 0.7615 0.5084; 0.5023 0.7378 0.5084; 0.4989 0.2615 0.4916; 0.9989 0.2377 0.4916; 0.1298 0.6226 0.4260; 0.6298 0.8765 0.4260; 0.6247 0.3737 0.3971; 0.1247 0.1254 0.3971; 0.0072 0.7461 0.3344; 0.5072 0.7531 0.3344; 0.9945 0.2695 0.3125; 0.4945 0.2297 0.3124; 0.9114 0.8437 0.2485; 0.4114 0.6556 0.2485", "Hf": "0.2664 0.4340 0.7162; 0.7664 0.0653 0.7162; 0.2480 0.9551 0.6365; 0.7480 0.5441 0.6365; 0.2450 0.4619 0.5408; 0.7450 0.0373 0.5407; 0.2562 0.9619 0.4592; 0.7562 0.5374 0.4592; 0.2532 0.4551 0.3635; 0.7532 0.0441 0.3635; 0.2348 0.9340 0.2838; 0.7348 0.5652 0.2838"}}, "notes_on_the_results": {"doubts": ["It isn't the lowest form, as even at the crystal's own lattice a film that we count as having left this phase lies 0.35 J/m² lower in r²SCAN+rVV10."]}, "run_times": ["a crystal's r²SCAN+rVV10 relaxation in VASP, with steps from PET-MAD, 2 runs (12 to 24 atoms): 473 to 482 s each on 16 vCPUs (AMD EPYC).", "a search of the faces with the learned potential PET-MAD, 3 runs (36 atoms): 131 to 278 s each on 16 vCPUs (AMD EPYC, Intel Xeon).", "a film's r²SCAN+rVV10 relaxation in VASP, with steps from PET-MAD, 8 runs (36 atoms): 342 to 1,116 s each on 16 vCPUs (AMD EPYC).", "relaxations with the learned potential PET-MAD, 7 runs (36 atoms): 31 to 121 s each on 8 vCPUs (AMD EPYC).", "a film's single points in VASP, in r²SCAN+rVV10, r²SCAN, PBEsol and the LDA, with Bader's charges by critic2 (36 atoms): 689 s on 16 vCPUs (AMD EPYC).", "a film's one-shot HSE06 single point in VASP, after one in r²SCAN+rVV10 (36 atoms): 373 s on 16 vCPUs (AMD EPYC).", "a film's HSE06 single point in VASP, after one in r²SCAN+rVV10 (36 atoms): 1,302 s on 32 vCPUs (AMD EPYC).", "a crystal's single points in VASP, in r²SCAN+rVV10, r²SCAN, PBEsol and the LDA, with Bader's charges by critic2 (24 atoms): 301 s on 8 vCPUs (AMD EPYC).", "a crystal's one-shot HSE06 single point in VASP, after one in r²SCAN+rVV10, 2 runs (24 atoms): 127 to 238 s each on 16 vCPUs (AMD EPYC, Intel Xeon).", "a crystal's HSE06 single point in VASP, after one in r²SCAN+rVV10, 3 runs (12 to 24 atoms): 583 to 3,796 s each on 32 vCPUs (AMD EPYC).", "a crystal's single points in VASP, in r²SCAN+rVV10, r²SCAN, PBEsol and the LDA, with Bader's charges by critic2, 2 runs (12 to 24 atoms): 176 to 325 s each on 16 vCPUs (AMD EPYC).", "a crystal's one-shot HSE06 single point in VASP, after one in r²SCAN+rVV10 (12 atoms): 135 s on 8 vCPUs (AMD EPYC)."]}